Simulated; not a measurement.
{"formula": "SrMg4Ir2", "space_group": "P4_2/mnm", "property": "Bader charges", "method": {"name": "r²SCAN, with Bader's analysis of the density", "program": "our DFT code", "known_error": "In our tests on over 100 crystals, our DFT code's and VASP's mean charges of an element differed by 0.01 e in the median, and by about 0.3 e at most, in perchlorates, where our DFT code's match a calculation with all the electrons."}, "notes": ["A Bader charge is not an oxidation state: in a salt it's usually smaller, and in an alloy it also counts how the atoms share the space.", "Our own script averages the atoms' charges, and gives any maximum of the density on a bond between two like atoms of a non-metal or metalloid to those atoms.", "Electrons between the atoms, as in an electride, count as an atom's unless the density has a maximum there.", "The values leave out spin–orbit coupling."], "values": {"mean_charges_e": {"Sr": 1.36, "Mg": 1.43, "Ir": -3.53}, "mean_basin_volumes_Å3": {"Sr": 19.0, "Mg": 7.5, "Ir": 48.0}}, "structure": {"cell": {"a": 8.183, "c": 4.323}, "sites": [["Sr", "2a", 0, 0, 0], ["Mg", "8i", 0.1685, 0.5872, 0], ["Ir", "4f", 0.2729, 0.2729, 0]], "relaxed_in": "r²SCAN", "starting_structure": "a calculated one from the Alexandria database"}, "ground_state": {"method": "r²SCAN", "program": "our DFT code", "energy_above_hull_meV_per_atom": 58, "magnetic_order": "none"}, "run_times": {"this_property": ["Our DFT code, r²SCAN single point with Bader charges (14 atoms, 300 k-points): 22 s on 4 vCPUs (AMD EPYC)."]}}